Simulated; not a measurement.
{"formula": "AlSiAsSe", "space_group": "P3m1", "property": "spin–orbit splittings at the band edges", "method": {"name": "r²SCAN with spin–orbit coupling", "program": "dft", "known_error": "In our tests on 11 semiconductors with no atom heavier than tellurium, r²SCAN's split-off energies were typically 5% under the measured ones (in Carrier and Wei, arXiv:cond-mat/0403409), while its gaps are usually too narrow, and its spin splittings have had only one test against measurement (Sakano et al., arXiv:1205.3005)."}, "notes": ["The bands, and so the gap, were made self-consistent with spin–orbit coupling, with no atom moved.", "The remaining notes are on the crystal's structure and ground state.", "The gap in r²SCAN+rVV10 is typically 20 to 30% too narrow, by our tests."], "structure": {"cell": {"a": 3.718, "c": 8.024}, "sites": [["Al", "1a", 0, 0, 0], ["Si", "1a", 0, 0, 0.3026], ["As", "1b", "1/3", "2/3", 0.4363], ["Se", "1c", "2/3", "1/3", 0.8591]], "relaxed_in": "r²SCAN+rVV10", "starting_structure": "a calculated one from the Alexandria database"}, "values": {"r²SCAN_gap_without_the_coupling_eV": 1.18, "r²SCAN_gap_with_the_coupling_eV": 1.17, "valence_top_at": "A", "conduction_bottom_at": "L", "valence_spin_splitting_meV": 0, "valence_spin_splitting_coefficient_α_eV_Å": "under 0.05", "conduction_spin_splitting_meV": 0, "conduction_spin_splitting_coefficient_α_eV_Å": 0.11}, "ground_state": {"method": "r²SCAN+rVV10", "program": "dft", "energy_above_hull_meV_per_atom": 90, "magnetic_order": "none"}, "notes_on_the_results": {"notes": ["Without the coupling, neither edge is a threefold level that lies clear of the other bands, so no split-off energy is given.", "Spins at the valence edge: the band's two branches lie within 1 meV of each other. Near A they have no splitting that is linear in k, or one with a coefficient under 0.05 eV Å. The fit gives about 0.032, which is too small to be resolved here.", "Spins at the conduction edge: the band's two branches lie within 1 meV of each other. Near L they part by 2αk, with a linear coefficient α of 0.11 eV Å roughly along [2 1 0] and next to nothing across it. The spins keep mostly to one axis, along [0 1 0]. Their component along it makes up 95% of their squared length, with each direction of k weighted by its splitting squared. The points that are equivalent to it, or nearly, have other axes, and over them all the share is 49%. Rashba's pattern makes up 35% of the spins' squared length, with the same weights."]}, "run_times": {"this_property": ["r²SCAN single point, 2 runs (4 atoms): 5 s (108 k-points) and 9 s (500 k-points) on 4 vCPUs (AMD EPYC).", "r²SCAN single point with band energies, 3 runs (4 atoms, 108 k-points): from 5 s (bands at 36 k-points) to 8 s (bands at 100 k-points) on 4 vCPUs (AMD EPYC), summing to 18 s.", "r²SCAN+SOC single point with band energies (4 atoms, 108 k-points, with a search for the band edges over many further k-points): 8 s on 16 vCPUs (AMD EPYC).", "Together these used 4.3 vCPU-minutes."]}}